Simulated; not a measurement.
{"material": "amorphous Si₀.₇Al₀.₃O₁.₈₅ on GaN", "family": "amorphous insulators on GaN and silicon carbide", "design": {"channel": "GaN", "host": "Si", "guest": "Al", "share": 0.3, "nitrogen": 0}, "what": "one periodic stack of amorphous Si₀.₇Al₀.₃O₁.₈₅ and GaN(0001), with two interfaces", "formula": "Al12Ga120H18N120O83Si28", "method": "Quenched from the melt with the learned potential PET-MAD, and partly relaxed in r²SCAN with the channel's inner planes held. The barriers use this stack's line-up, HSE06 edges for the channel, and dielectric-dependent PBE0 edges for the vibrating glass. The channel is two mirrored halves, whose backs are capped with hydrogen and face each other across a gap.", "check_against_measurements": {"summary": "Barriers for holes were compared with 18 photoemission values from three groups, mostly of simple oxides on GaN. A change of insulator within one group's values was 0.63 eV off, against 1.03 eV for predicting no change, but among the metal oxides alone it was hardly better than predicting no change. Barriers for electrons failed the same check (1.6 eV off, no better than no change), and oxynitrides, the interface's own dipole and the other properties are unchecked.", "properties": {"barrier for holes": {"bar": "missed, with an error in a change of 0.63 eV, where 0.5 was allowed and predicting no change gives 1.03", "least_change_taken_as_resolved": "0.65 eV"}}, "failed": {"barrier for electrons": "an error in a change of 1.63 eV, against a bar of 0.50 and 1.60 for predicting no change"}}, "caveats": ["The hybrid's gaps of these glasses can miss those of real films by about 2 eV either way. Silica's is 9.9 eV against a measured 8.9 (Afanas'ev and Stesmans, 2000), and MgO's barriers on GaN are 2.3 eV for holes and 0.1 for electrons, against a measured 1.2 and 2.8 (Supardan and colleagues, 2019)."], "caution": "Some of these results are doubtful; see the notes after them.", "against_photoemission": "This very pair wasn't compared. In the check's SiO₂ on GaN, the barrier for holes is within 0.1 eV of the median of 2 series of measurements (whose values span 1.2 eV). This design may miss by another amount.", "quench_ps": 13.8, "barriers_ev": {"electrons": 3.811, "holes": 1.97}, "r2scan_gap_at_one_k_point_ev": 1.781, "largest_force_left_ev_angstrom": 0.101, "structure_from_learned_potential": {"lattice_angstrom": [[9.567, 5.524, 0.0], [-9.567, 5.524, 0.0], [0.0, 0.0, 45.843]], "sites_fractional": [["Ga", 0.0055, 0.5035, 0.6094], ["Ga", 0.1629, 0.8308, 0.6118], ["Ga", 0.9988, 0.9989, 0.6149], ["Ga", 0.1689, 0.3309, 0.6087], ["Ga", 0.3369, 0.668, 0.6113], ["Ga", 0.3353, 0.1647, 0.6117], ["Ga", 0.503, 0.4994, 0.6099], ["Ga", 0.6695, 0.8346, 0.6124], ["Ga", 0.4942, 0.9962, 0.6118], ["Ga", 0.6665, 0.3357, 0.6114], ["Ga", 0.8328, 0.668, 0.612], ["Ga", 0.8348, 0.1659, 0.6099], ["N", 0.1711, 0.6655, 0.5973], ["N", 0.3296, 0.9963, 0.5971], ["N", 0.1662, 0.1627, 0.5986], ["N", 0.3357, 0.5002, 0.5979], ["N", 0.502, 0.8346, 0.5983], ["N", 0.499, 0.3324, 0.5967], ["N", 0.6651, 0.6677, 0.5971], ["N", 0.8358, 0.9996, 0.5978], ["N", 0.6643, 0.1654, 0.5994], ["N", 0.8386, 0.5017, 0.5982], ["N", 0.9971, 0.8344, 0.5983], ["N", 0.0035, 0.3369, 0.5968], ["Ga", 0.1676, 0.667, 0.5548], ["Ga", 0.3327, 0.9994, 0.5552], ["Ga", 0.1662, 0.1645, 0.5556], ["Ga", 0.3343, 0.5006, 0.5549], ["Ga", 0.5009, 0.8338, 0.5555], ["Ga", 0.4994, 0.3329, 0.5548], ["Ga", 0.6666, 0.6673, 0.555], ["Ga", 0.8343, 0.9991, 0.5555], ["Ga", 0.6658, 0.1663, 0.5557], ["Ga", 0.8339, 0.5007, 0.5552], ["Ga", 0.9994, 0.834, 0.5559], ["Ga", 0.0004, 0.3341, 0.5543], ["N", 0.0, 0.5, 0.5414], ["N", 0.1667, 0.8333, 0.5414], ["N", 0.0, 0.0, 0.5414], ["N", 0.1667, 0.3333, 0.5414], ["N", 0.3333, 0.6667, 0.5414], ["N", 0.3333, 0.1667, 0.5414], ["N", 0.5, 0.5, 0.5414], ["N", 0.6667, 0.8333, 0.5414], ["N", 0.5, 0.0, 0.5414], ["N", 0.6667, 0.3333, 0.5414], ["N", 0.8333, 0.6667, 0.5414], ["N", 0.8333, 0.1667, 0.5414], ["Ga", 0.0, 0.5, 0.4987], ["Ga", 0.1667, 0.8333, 0.4987], ["Ga", 0.0, 0.0, 0.4987], ["Ga", 0.1667, 0.3333, 0.4987], ["Ga", 0.3333, 0.6667, 0.4987], ["Ga", 0.3333, 0.1667, 0.4987], ["Ga", 0.5, 0.5, 0.4987], ["Ga", 0.6667, 0.8333, 0.4987], ["Ga", 0.5, 0.0, 0.4987], ["Ga", 0.6667, 0.3333, 0.4987], ["Ga", 0.8333, 0.6667, 0.4987], ["Ga", 0.8333, 0.1667, 0.4987], ["N", 0.1667, 0.6667, 0.4848], ["N", 0.3333, 1.0, 0.4848], ["N", 0.1667, 0.1667, 0.4848], ["N", 0.3333, 0.5, 0.4848], ["N", 0.5, 0.8333, 0.4848], ["N", 0.5, 0.3333, 0.4848], ["N", 0.6667, 0.6667, 0.4848], ["N", 0.8333, 1.0, 0.4848], ["N", 0.6667, 0.1667, 0.4848], ["N", 0.8333, 0.5, 0.4848], ["N", 0.0, 0.8333, 0.4848], ["N", 1.0, 0.3333, 0.4848], ["Ga", 0.1667, 0.6667, 0.4421], ["Ga", 0.3333, 1.0, 0.4421], ["Ga", 0.1667, 0.1667, 0.4421], ["Ga", 0.3333, 0.5, 0.4421], ["Ga", 0.5, 0.8333, 0.4421], ["Ga", 0.5, 0.3333, 0.4421], ["Ga", 0.6667, 0.6667, 0.4421], ["Ga", 0.8333, 1.0, 0.4421], ["Ga", 0.6667, 0.1667, 0.4421], ["Ga", 0.8333, 0.5, 0.4421], ["Ga", 0.0, 0.8333, 0.4421], ["Ga", 1.0, 0.3333, 0.4421], ["N", 0.0, 0.5, 0.4281], ["N", 0.1667, 0.8333, 0.4281], ["N", 0.0, 0.0, 0.4281], ["N", 0.1667, 0.3333, 0.4281], ["N", 0.3333, 0.6667, 0.4281], ["N", 0.3333, 0.1667, 0.4281], ["N", 0.5, 0.5, 0.4281], ["N", 0.6667, 0.8333, 0.4281], ["N", 0.5, 0.0, 0.4281], ["N", 0.6667, 0.3333, 0.4281], ["N", 0.8333, 0.6667, 0.4281], ["N", 0.8333, 0.1667, 0.4281], ["Ga", 0.0, 0.5, 0.3854], ["Ga", 0.1667, 0.8333, 0.3854], ["Ga", 0.0, 0.0, 0.3854], ["Ga", 0.1667, 0.3333, 0.3854], ["Ga", 0.3333, 0.6667, 0.3854], ["Ga", 0.3333, 0.1667, 0.3854], ["Ga", 0.5, 0.5, 0.3854], ["Ga", 0.6667, 0.8333, 0.3854], ["Ga", 0.5, 0.0, 0.3854], ["Ga", 0.6667, 0.3333, 0.3854], ["Ga", 0.8333, 0.6667, 0.3854], ["Ga", 0.8333, 0.1667, 0.3854], ["N", 0.1667, 0.6667, 0.3715], ["N", 0.3333, 1.0, 0.3715], ["N", 0.1667, 0.1667, 0.3715], ["N", 0.3333, 0.5, 0.3715], ["N", 0.5, 0.8333, 0.3715], ["N", 0.5, 0.3333, 0.3715], ["N", 0.6667, 0.6667, 0.3715], ["N", 0.8333, 1.0, 0.3715], ["N", 0.6667, 0.1667, 0.3715], ["N", 0.8333, 0.5, 0.3715], ["N", 0.0, 0.8333, 0.3715], ["N", 1.0, 0.3333, 0.3715], ["H", 0.3333, 1.0, 0.3492], ["H", 0.1667, 0.1667, 0.3492], ["H", 0.3333, 0.5, 0.3492], ["H", 0.5, 0.8333, 0.3492], ["H", 0.6667, 0.6667, 0.3492], ["H", 0.6667, 0.1667, 0.3492], ["H", 0.8333, 0.5, 0.3492], ["H", 0.0, 0.8333, 0.3492], ["H", 1.0, 0.3333, 0.3492], ["Ga", 0.003, 0.5061, 0.0012], ["Ga", 0.1725, 0.8312, 0.998], ["Ga", 0.0103, 0.0059, 0.9975], ["Ga", 0.1671, 0.3369, 0.0007], ["Ga", 0.3325, 0.669, 0.0013], ["Ga", 0.3335, 0.169, 0.004], ["Ga", 0.5002, 0.4997, 0.0018], ["Ga", 0.6702, 0.8327, 0.003], ["Ga", 0.496, 0.9961, 0.9966], ["Ga", 0.6616, 0.3329, 0.9987], ["Ga", 0.8346, 0.6634, 0.9991], ["Ga", 0.8317, 0.1621, 0.0], ["N", 0.1713, 0.6696, 0.0161], ["N", 0.3386, 0.0058, 0.014], ["N", 0.1693, 0.1709, 0.0152], ["N", 0.3354, 0.5033, 0.0142], ["N", 0.5025, 0.8371, 0.014], ["N", 0.4983, 0.3352, 0.0152], ["N", 0.6687, 0.665, 0.0142], ["N", 0.8405, 0.9986, 0.0141], ["N", 0.6626, 0.1645, 0.0118], ["N", 0.829, 0.4947, 0.0142], ["N", 0.0046, 0.8342, 0.0114], ["N", 0.9969, 0.3333, 0.0131], ["Ga", 0.1674, 0.6675, 0.0574], ["Ga", 0.3344, 0.9998, 0.0567], ["Ga", 0.1662, 0.1668, 0.0573], ["Ga", 0.3334, 0.5006, 0.0569], ["Ga", 0.4999, 0.8346, 0.0567], ["Ga", 0.5004, 0.3338, 0.0576], ["Ga", 0.6676, 0.6663, 0.057], ["Ga", 0.8355, 0.0003, 0.0566], ["Ga", 0.6653, 0.166, 0.0554], ["Ga", 0.8325, 0.499, 0.0564], ["Ga", 0.0013, 0.8338, 0.0552], ["Ga", 0.9993, 0.3336, 0.0563], ["N", 0.0, 0.5, 0.0706], ["N", 0.1667, 0.8333, 0.0706], ["N", 0.0, 0.0, 0.0706], ["N", 0.1667, 0.3333, 0.0706], ["N", 0.3333, 0.6667, 0.0706], ["N", 0.3333, 0.1667, 0.0706], ["N", 0.5, 0.5, 0.0706], ["N", 0.6667, 0.8333, 0.0706], ["N", 0.5, 0.0, 0.0706], ["N", 0.6667, 0.3333, 0.0706], ["N", 0.8333, 0.6667, 0.0706], ["N", 0.8333, 0.1667, 0.0706], ["Ga", 0.0, 0.5, 0.1133], ["Ga", 0.1667, 0.8333, 0.1133], ["Ga", 0.0, 0.0, 0.1133], ["Ga", 0.1667, 0.3333, 0.1133], ["Ga", 0.3333, 0.6667, 0.1133], ["Ga", 0.3333, 0.1667, 0.1133], ["Ga", 0.5, 0.5, 0.1133], ["Ga", 0.6667, 0.8333, 0.1133], ["Ga", 0.5, 0.0, 0.1133], ["Ga", 0.6667, 0.3333, 0.1133], ["Ga", 0.8333, 0.6667, 0.1133], ["Ga", 0.8333, 0.1667, 0.1133], ["N", 0.1667, 0.6667, 0.1273], ["N", 0.3333, 1.0, 0.1273], ["N", 0.1667, 0.1667, 0.1273], ["N", 0.3333, 0.5, 0.1273], ["N", 0.5, 0.8333, 0.1273], ["N", 0.5, 0.3333, 0.1273], ["N", 0.6667, 0.6667, 0.1273], ["N", 0.8333, 1.0, 0.1273], ["N", 0.6667, 0.1667, 0.1273], ["N", 0.8333, 0.5, 0.1273], ["N", 0.0, 0.8333, 0.1273], ["N", 1.0, 0.3333, 0.1273], ["Ga", 0.1667, 0.6667, 0.17], ["Ga", 0.3333, 1.0, 0.17], ["Ga", 0.1667, 0.1667, 0.17], ["Ga", 0.3333, 0.5, 0.17], ["Ga", 0.5, 0.8333, 0.17], ["Ga", 0.5, 0.3333, 0.17], ["Ga", 0.6667, 0.6667, 0.17], ["Ga", 0.8333, 1.0, 0.17], ["Ga", 0.6667, 0.1667, 0.17], ["Ga", 0.8333, 0.5, 0.17], ["Ga", 0.0, 0.8333, 0.17], ["Ga", 1.0, 0.3333, 0.17], ["N", 0.0, 0.5, 0.1839], ["N", 0.1667, 0.8333, 0.1839], ["N", 0.0, 0.0, 0.1839], ["N", 0.1667, 0.3333, 0.1839], ["N", 0.3333, 0.6667, 0.1839], ["N", 0.3333, 0.1667, 0.1839], ["N", 0.5, 0.5, 0.1839], ["N", 0.6667, 0.8333, 0.1839], ["N", 0.5, 0.0, 0.1839], ["N", 0.6667, 0.3333, 0.1839], ["N", 0.8333, 0.6667, 0.1839], ["N", 0.8333, 0.1667, 0.1839], ["Ga", 0.0, 0.5, 0.2266], ["Ga", 0.1667, 0.8333, 0.2266], ["Ga", 0.0, 0.0, 0.2266], ["Ga", 0.1667, 0.3333, 0.2266], ["Ga", 0.3333, 0.6667, 0.2266], ["Ga", 0.3333, 0.1667, 0.2266], ["Ga", 0.5, 0.5, 0.2266], ["Ga", 0.6667, 0.8333, 0.2266], ["Ga", 0.5, 0.0, 0.2266], ["Ga", 0.6667, 0.3333, 0.2266], ["Ga", 0.8333, 0.6667, 0.2266], ["Ga", 0.8333, 0.1667, 0.2266], ["N", 0.1667, 0.6667, 0.2406], ["N", 0.3333, 1.0, 0.2406], ["N", 0.1667, 0.1667, 0.2406], ["N", 0.3333, 0.5, 0.2406], ["N", 0.5, 0.8333, 0.2406], ["N", 0.5, 0.3333, 0.2406], ["N", 0.6667, 0.6667, 0.2406], ["N", 0.8333, 1.0, 0.2406], ["N", 0.6667, 0.1667, 0.2406], ["N", 0.8333, 0.5, 0.2406], ["N", 0.0, 0.8333, 0.2406], ["N", 1.0, 0.3333, 0.2406], ["H", 0.3333, 1.0, 0.2628], ["H", 0.1667, 0.1667, 0.2628], ["H", 0.3333, 0.5, 0.2628], ["H", 0.5, 0.8333, 0.2628], ["H", 0.6667, 0.6667, 0.2628], ["H", 0.6667, 0.1667, 0.2628], ["H", 0.8333, 0.5, 0.2628], ["H", 0.0, 0.8333, 0.2628], ["H", 1.0, 0.3333, 0.2628], ["O", 0.6235, 0.6829, 0.8036], ["O", 0.1298, 0.772, 0.6483], ["Si", 0.117, 0.3128, 0.8868], ["O", 0.9239, 0.087, 0.8083], ["O", 0.3715, 0.9641, 0.784], ["Si", 0.9219, 0.0374, 0.7751], ["Si", 0.2721, 0.821, 0.8005], ["O", 0.8586, 0.4517, 0.9263], ["O", 0.1052, 0.076, 0.7109], ["O", 0.3242, 0.5674, 0.7548], ["Si", 0.9323, 0.6006, 0.9434], ["O", 0.7535, 0.3579, 0.7248], ["O", 0.4381, 0.4046, 0.8193], ["O", 0.1227, 0.2093, 0.9112], ["Si", 0.642, 0.198, 0.7186], ["Si", 0.1062, 0.7845, 0.8925], ["Al", 0.5755, 0.5632, 0.8309], ["Si", 0.6582, 0.5032, 0.6635], ["O", 0.6493, 0.8136, 0.9612], ["O", 0.0146, 0.0091, 0.6549], ["O", 0.1798, 0.3457, 0.6503], ["O", 0.3375, 0.2383, 0.9468], ["O", 0.1639, 0.703, 0.775], ["O", 0.0719, 0.054, 0.9597], ["O", 0.6747, 0.5052, 0.698], ["O", 0.0604, 0.2246, 0.8567], ["Al", 0.3776, 0.8075, 0.6761], ["O", 0.7332, 0.1252, 0.7091], ["Si", 0.4057, 0.5998, 0.8808], ["O", 0.1096, 0.4411, 0.7985], ["O", 0.9388, 0.5359, 0.8149], ["O", 0.6363, 0.7083, 0.7008], ["Si", 0.6628, 0.8491, 0.6858], ["O", 0.134, 0.8283, 0.8137], ["Si", 0.4093, 0.0779, 0.6719], ["O", 0.5317, 0.8639, 0.6952], ["O", 0.7149, 0.544, 0.8482], ["O", 0.36, 0.1593, 0.6506], ["O", 0.3567, 0.659, 0.6523], ["O", 0.3459, 0.731, 0.8079], ["O", 0.9108, 0.5908, 0.7557], ["Si", 0.0192, 0.3029, 0.6646], ["O", 0.5099, 0.2587, 0.853], ["Si", 0.7003, 0.0444, 0.8876], ["Al", 0.4958, 0.6537, 0.9469], ["Al", 0.6228, 0.3974, 0.8739], ["O", 0.9109, 0.1352, 0.7494], ["O", 0.7874, 0.8888, 0.7686], ["O", 0.4645, 0.6745, 0.912], ["O", 0.8829, 0.7462, 0.7954], ["Si", 0.4231, 0.2542, 0.8239], ["O", 0.01, 0.3706, 0.8949], ["O", 0.5586, 0.4001, 0.9092], ["Si", 0.6802, 0.9673, 0.9466], ["Si", 0.7463, 0.7334, 0.7807], ["O", 0.0319, 0.6588, 0.8696], ["O", 0.069, 0.0442, 0.7682], ["O", 0.695, 0.6346, 0.7515], ["O", 0.8856, 0.1899, 0.6476], ["Si", 0.8592, 0.3564, 0.9], ["O", 0.3567, 0.6988, 0.8647], ["O", 0.8203, 0.6292, 0.9601], ["O", 0.526, 0.9588, 0.9522], ["O", 0.5053, 0.5045, 0.959], ["Si", 0.1702, 0.2048, 0.9444], ["Si", 0.4325, 0.1132, 0.7689], ["Al", 0.9973, 0.6864, 0.7874], ["Si", 0.8875, 0.444, 0.7459], ["O", 0.6586, 0.3711, 0.6494], ["O", 0.7994, 0.1033, 0.9622], ["O", 0.2904, 0.9628, 0.6922], ["O", 0.9852, 0.8183, 0.6952], ["O", 0.3363, 0.9156, 0.8456], ["O", 0.2782, 0.8191, 0.9025], ["O", 0.8363, 0.9676, 0.6994], ["Si", 0.3159, 0.4519, 0.7337], ["O", 0.2656, 0.1241, 0.827], ["O", 0.0233, 0.4599, 0.7292], ["O", 0.7196, 0.9552, 0.9136], ["O", 0.2707, 0.4451, 0.8842], ["O", 0.5528, 0.1255, 0.7471], ["O", 0.0393, 0.5879, 0.9654], ["Si", 0.874, 0.1256, 0.7158], ["O", 0.8829, 0.2824, 0.8293], ["O", 0.4451, 0.9674, 0.6518], ["O", 0.1304, 0.9241, 0.877], ["O", 0.542, 0.1798, 0.6914], ["Al", 0.3461, 0.8184, 0.9412], ["O", 0.4959, 0.492, 0.6531], ["Si", 0.9508, 0.3982, 0.8037], ["O", 0.8585, 0.3433, 0.7745], ["Al", 0.1264, 0.5321, 0.7], ["O", 0.7894, 0.0538, 0.8592], ["O", 0.3574, 0.6786, 0.9607], ["O", 0.2147, 0.7118, 0.6961], ["Al", 0.881, 0.5564, 0.8496], ["O", 0.3173, 0.122, 0.7478], ["O", 0.2628, 0.8748, 0.9637], ["Al", 0.2426, 0.5941, 0.7839], ["Si", 0.18, 0.133, 0.7428], ["O", 0.7435, 0.1928, 0.9028], ["O", 0.5283, 0.5975, 0.8642], ["O", 0.2149, 0.2938, 0.7435], ["Al", 0.3415, 0.4972, 0.6653], ["O", 0.5949, 0.3148, 0.9614], ["O", 0.7788, 0.6461, 0.6496], ["O", 0.4616, 0.4646, 0.7246], ["O", 0.0224, 0.7359, 0.9226], ["Al", 0.203, 0.9619, 0.8418], ["Si", 0.3824, 0.851, 0.8712], ["Si", 0.6241, 0.5824, 0.7209], ["O", 0.6852, 0.8585, 0.6514], ["Al", 0.132, 0.8099, 0.6848], ["O", 0.7956, 0.4053, 0.8732], ["Si", 0.9171, 0.1606, 0.8381], ["Si", 0.9919, 0.9631, 0.6885], ["O", 0.5357, 0.9648, 0.8817], ["Si", 0.5044, 0.3621, 0.9419], ["O", 0.0377, 0.4581, 0.6657], ["O", 0.4926, 0.2299, 0.7939], ["O", 0.0055, 0.2408, 0.697], ["O", 0.2674, 0.4871, 0.7005], ["O", 0.1698, 0.3328, 0.9614]]}, "structure_after_r2scan": {"lattice_angstrom": [[9.567, 5.524, 0.0], [-9.567, 5.524, 0.0], [0.0, 0.0, 45.843]], "sites_fractional": [["Ga", 0.0077, 0.5038, 0.6146], ["Ga", 0.1596, 0.8278, 0.6116], ["Ga", 0.0005, 0.0002, 0.6144], ["Ga", 0.1705, 0.3319, 0.61], ["Ga", 0.3388, 0.6655, 0.6119], ["Ga", 0.3372, 0.1663, 0.6107], ["Ga", 0.5036, 0.4998, 0.6104], ["Ga", 0.6714, 0.8352, 0.612], ["Ga", 0.4929, 0.9953, 0.6126], ["Ga", 0.6683, 0.3368, 0.6123], ["Ga", 0.8359, 0.6681, 0.6134], ["Ga", 0.8363, 0.1666, 0.6102], ["N", 0.1722, 0.664, 0.5985], ["N", 0.3288, 0.9945, 0.5975], ["N", 0.1681, 0.1648, 0.5985], ["N", 0.3366, 0.4994, 0.598], ["N", 0.5022, 0.8345, 0.5988], ["N", 0.5024, 0.3346, 0.5966], ["N", 0.6668, 0.6677, 0.5975], ["N", 0.837, 0.0006, 0.5977], ["N", 0.6639, 0.1646, 0.6], ["N", 0.8419, 0.5021, 0.5992], ["N", 0.996, 0.835, 0.5979], ["N", 0.0054, 0.3383, 0.5977], ["Ga", 0.1668, 0.6656, 0.5558], ["Ga", 0.3323, 0.9987, 0.5553], ["Ga", 0.1661, 0.1653, 0.5556], ["Ga", 0.3341, 0.5003, 0.5551], ["Ga", 0.5006, 0.8337, 0.5558], ["Ga", 0.5005, 0.3337, 0.5548], ["Ga", 0.6672, 0.6672, 0.5555], ["Ga", 0.8345, 0.9994, 0.5555], ["Ga", 0.6657, 0.1664, 0.5561], ["Ga", 0.8355, 0.5011, 0.5563], ["Ga", 0.9986, 0.8337, 0.5558], ["Ga", 0.001, 0.3353, 0.5553], ["N", 0.0, 0.5, 0.5414], ["N", 0.1667, 0.8333, 0.5414], ["N", 0.0, 0.0, 0.5414], ["N", 0.1667, 0.3333, 0.5414], ["N", 0.3333, 0.6667, 0.5414], ["N", 0.3333, 0.1667, 0.5414], ["N", 0.5, 0.5, 0.5414], ["N", 0.6667, 0.8333, 0.5414], ["N", 0.5, 0.0, 0.5414], ["N", 0.6667, 0.3333, 0.5414], ["N", 0.8333, 0.6667, 0.5414], ["N", 0.8333, 0.1667, 0.5414], ["Ga", 0.0, 0.5, 0.4987], ["Ga", 0.1667, 0.8333, 0.4987], ["Ga", 0.0, 0.0, 0.4987], ["Ga", 0.1667, 0.3333, 0.4987], ["Ga", 0.3333, 0.6667, 0.4987], ["Ga", 0.3333, 0.1667, 0.4987], ["Ga", 0.5, 0.5, 0.4987], ["Ga", 0.6667, 0.8333, 0.4987], ["Ga", 0.5, 0.0, 0.4987], ["Ga", 0.6667, 0.3333, 0.4987], ["Ga", 0.8333, 0.6667, 0.4987], ["Ga", 0.8333, 0.1667, 0.4987], ["N", 0.1667, 0.6667, 0.4848], ["N", 0.3333, 1.0, 0.4848], ["N", 0.1667, 0.1667, 0.4848], ["N", 0.3333, 0.5, 0.4848], ["N", 0.5, 0.8333, 0.4848], ["N", 0.5, 0.3333, 0.4848], ["N", 0.6667, 0.6667, 0.4848], ["N", 0.8333, 1.0, 0.4848], ["N", 0.6667, 0.1667, 0.4848], ["N", 0.8333, 0.5, 0.4848], ["N", 0.0, 0.8333, 0.4848], ["N", 1.0, 0.3333, 0.4848], ["Ga", 0.1667, 0.6667, 0.4421], ["Ga", 0.3333, 1.0, 0.4421], ["Ga", 0.1667, 0.1667, 0.4421], ["Ga", 0.3333, 0.5, 0.4421], ["Ga", 0.5, 0.8333, 0.4421], ["Ga", 0.5, 0.3333, 0.4421], ["Ga", 0.6667, 0.6667, 0.4421], ["Ga", 0.8333, 1.0, 0.4421], ["Ga", 0.6667, 0.1667, 0.4421], ["Ga", 0.8333, 0.5, 0.4421], ["Ga", 0.0, 0.8333, 0.4421], ["Ga", 1.0, 0.3333, 0.4421], ["N", 0.0, 0.5, 0.4281], ["N", 0.1667, 0.8333, 0.4281], ["N", 0.0, 0.0, 0.4281], ["N", 0.1667, 0.3333, 0.4281], ["N", 0.3333, 0.6667, 0.4281], ["N", 0.3333, 0.1667, 0.4281], ["N", 0.5, 0.5, 0.4281], ["N", 0.6667, 0.8333, 0.4281], ["N", 0.5, 0.0, 0.4281], ["N", 0.6667, 0.3333, 0.4281], ["N", 0.8333, 0.6667, 0.4281], ["N", 0.8333, 0.1667, 0.4281], ["Ga", 0.0, 0.5, 0.3854], ["Ga", 0.1667, 0.8333, 0.3854], ["Ga", 0.0, 0.0, 0.3854], ["Ga", 0.1667, 0.3333, 0.3854], ["Ga", 0.3333, 0.6667, 0.3854], ["Ga", 0.3333, 0.1667, 0.3854], ["Ga", 0.5, 0.5, 0.3854], ["Ga", 0.6667, 0.8333, 0.3854], ["Ga", 0.5, 0.0, 0.3854], ["Ga", 0.6667, 0.3333, 0.3854], ["Ga", 0.8333, 0.6667, 0.3854], ["Ga", 0.8333, 0.1667, 0.3854], ["N", 0.1667, 0.6667, 0.3715], ["N", 0.3333, 1.0, 0.3715], ["N", 0.1667, 0.1667, 0.3715], ["N", 0.3333, 0.5, 0.3715], ["N", 0.5, 0.8333, 0.3715], ["N", 0.5, 0.3333, 0.3715], ["N", 0.6667, 0.6667, 0.3715], ["N", 0.8333, 1.0, 0.3715], ["N", 0.6667, 0.1667, 0.3715], ["N", 0.8333, 0.5, 0.3715], ["N", 0.0, 0.8333, 0.3715], ["N", 1.0, 0.3333, 0.3715], ["H", 0.3333, 1.0, 0.3492], ["H", 0.1667, 0.1667, 0.3492], ["H", 0.3333, 0.5, 0.3492], ["H", 0.5, 0.8333, 0.3492], ["H", 0.6667, 0.6667, 0.3492], ["H", 0.6667, 0.1667, 0.3492], ["H", 0.8333, 0.5, 0.3492], ["H", 0.0, 0.8333, 0.3492], ["H", 1.0, 0.3333, 0.3492], ["Ga", 0.9989, 0.5035, 0.0011], ["Ga", 0.1686, 0.8319, 0.9981], ["Ga", 0.0056, 0.0033, 0.9982], ["Ga", 0.1635, 0.3348, 0.0006], ["Ga", 0.3284, 0.6682, 0.0017], ["Ga", 0.3316, 0.1705, 0.9999], ["Ga", 0.4973, 0.4992, 0.0017], ["Ga", 0.6659, 0.8307, 0.0022], ["Ga", 0.4963, 0.9971, 0.9971], ["Ga", 0.6582, 0.3325, 0.9992], ["Ga", 0.831, 0.6609, 0.9995], ["Ga", 0.8279, 0.1596, 0.9995], ["N", 0.1664, 0.6684, 0.0158], ["N", 0.3368, 0.0067, 0.0128], ["N", 0.1679, 0.1693, 0.0147], ["N", 0.3319, 0.502, 0.0142], ["N", 0.4999, 0.8363, 0.0142], ["N", 0.4942, 0.3343, 0.015], ["N", 0.6656, 0.6644, 0.014], ["N", 0.8359, 0.9963, 0.014], ["N", 0.6614, 0.1649, 0.0121], ["N", 0.8265, 0.4933, 0.0147], ["N", 0.0002, 0.8322, 0.0119], ["N", 0.9935, 0.3308, 0.013], ["Ga", 0.1667, 0.6674, 0.0573], ["Ga", 0.3344, 0.0011, 0.0558], ["Ga", 0.1671, 0.1668, 0.0567], ["Ga", 0.333, 0.5002, 0.0568], ["Ga", 0.4998, 0.8346, 0.0567], ["Ga", 0.499, 0.3329, 0.0571], ["Ga", 0.6672, 0.6663, 0.0568], ["Ga", 0.8348, 0.9999, 0.0565], ["Ga", 0.6653, 0.1662, 0.0555], ["Ga", 0.8322, 0.4987, 0.0566], ["Ga", 0.0005, 0.8335, 0.0553], ["Ga", 0.9987, 0.333, 0.0561], ["N", 0.0, 0.5, 0.0706], ["N", 0.1667, 0.8333, 0.0706], ["N", 0.0, 0.0, 0.0706], ["N", 0.1667, 0.3333, 0.0706], ["N", 0.3333, 0.6667, 0.0706], ["N", 0.3333, 0.1667, 0.0706], ["N", 0.5, 0.5, 0.0706], ["N", 0.6667, 0.8333, 0.0706], ["N", 0.5, 0.0, 0.0706], ["N", 0.6667, 0.3333, 0.0706], ["N", 0.8333, 0.6667, 0.0706], ["N", 0.8333, 0.1667, 0.0706], ["Ga", 0.0, 0.5, 0.1133], ["Ga", 0.1667, 0.8333, 0.1133], ["Ga", 0.0, 0.0, 0.1133], ["Ga", 0.1667, 0.3333, 0.1133], ["Ga", 0.3333, 0.6667, 0.1133], ["Ga", 0.3333, 0.1667, 0.1133], ["Ga", 0.5, 0.5, 0.1133], ["Ga", 0.6667, 0.8333, 0.1133], ["Ga", 0.5, 0.0, 0.1133], ["Ga", 0.6667, 0.3333, 0.1133], ["Ga", 0.8333, 0.6667, 0.1133], ["Ga", 0.8333, 0.1667, 0.1133], ["N", 0.1667, 0.6667, 0.1273], ["N", 0.3333, 1.0, 0.1273], ["N", 0.1667, 0.1667, 0.1273], ["N", 0.3333, 0.5, 0.1273], ["N", 0.5, 0.8333, 0.1273], ["N", 0.5, 0.3333, 0.1273], ["N", 0.6667, 0.6667, 0.1273], ["N", 0.8333, 1.0, 0.1273], ["N", 0.6667, 0.1667, 0.1273], ["N", 0.8333, 0.5, 0.1273], ["N", 0.0, 0.8333, 0.1273], ["N", 1.0, 0.3333, 0.1273], ["Ga", 0.1667, 0.6667, 0.17], ["Ga", 0.3333, 1.0, 0.17], ["Ga", 0.1667, 0.1667, 0.17], ["Ga", 0.3333, 0.5, 0.17], ["Ga", 0.5, 0.8333, 0.17], ["Ga", 0.5, 0.3333, 0.17], ["Ga", 0.6667, 0.6667, 0.17], ["Ga", 0.8333, 1.0, 0.17], ["Ga", 0.6667, 0.1667, 0.17], ["Ga", 0.8333, 0.5, 0.17], ["Ga", 0.0, 0.8333, 0.17], ["Ga", 1.0, 0.3333, 0.17], ["N", 0.0, 0.5, 0.1839], ["N", 0.1667, 0.8333, 0.1839], ["N", 0.0, 0.0, 0.1839], ["N", 0.1667, 0.3333, 0.1839], ["N", 0.3333, 0.6667, 0.1839], ["N", 0.3333, 0.1667, 0.1839], ["N", 0.5, 0.5, 0.1839], ["N", 0.6667, 0.8333, 0.1839], ["N", 0.5, 0.0, 0.1839], ["N", 0.6667, 0.3333, 0.1839], ["N", 0.8333, 0.6667, 0.1839], ["N", 0.8333, 0.1667, 0.1839], ["Ga", 0.0, 0.5, 0.2266], ["Ga", 0.1667, 0.8333, 0.2266], ["Ga", 0.0, 0.0, 0.2266], ["Ga", 0.1667, 0.3333, 0.2266], ["Ga", 0.3333, 0.6667, 0.2266], ["Ga", 0.3333, 0.1667, 0.2266], ["Ga", 0.5, 0.5, 0.2266], ["Ga", 0.6667, 0.8333, 0.2266], ["Ga", 0.5, 0.0, 0.2266], ["Ga", 0.6667, 0.3333, 0.2266], ["Ga", 0.8333, 0.6667, 0.2266], ["Ga", 0.8333, 0.1667, 0.2266], ["N", 0.1667, 0.6667, 0.2406], ["N", 0.3333, 1.0, 0.2406], ["N", 0.1667, 0.1667, 0.2406], ["N", 0.3333, 0.5, 0.2406], ["N", 0.5, 0.8333, 0.2406], ["N", 0.5, 0.3333, 0.2406], ["N", 0.6667, 0.6667, 0.2406], ["N", 0.8333, 1.0, 0.2406], ["N", 0.6667, 0.1667, 0.2406], ["N", 0.8333, 0.5, 0.2406], ["N", 0.0, 0.8333, 0.2406], ["N", 1.0, 0.3333, 0.2406], ["H", 0.3333, 1.0, 0.2628], ["H", 0.1667, 0.1667, 0.2628], ["H", 0.3333, 0.5, 0.2628], ["H", 0.5, 0.8333, 0.2628], ["H", 0.6667, 0.6667, 0.2628], ["H", 0.6667, 0.1667, 0.2628], ["H", 0.8333, 0.5, 0.2628], ["H", 0.0, 0.8333, 0.2628], ["H", 1.0, 0.3333, 0.2628], ["O", 0.5956, 0.678, 0.8045], ["O", 0.0906, 0.7586, 0.6469], ["Si", 0.0978, 0.2968, 0.8865], ["O", 0.9058, 0.068, 0.8078], ["O", 0.3187, 0.9556, 0.7804], ["Si", 0.9114, 0.0279, 0.7741], ["Si", 0.2412, 0.8164, 0.799], ["O", 0.8366, 0.4347, 0.9263], ["O", 0.1018, 0.0965, 0.7101], ["O", 0.313, 0.5781, 0.7546], ["Si", 0.9149, 0.5839, 0.9434], ["O", 0.7192, 0.3502, 0.7301], ["O", 0.425, 0.3957, 0.8214], ["O", 0.1211, 0.203, 0.9111], ["Si", 0.6241, 0.1908, 0.7213], ["Si", 0.0822, 0.7719, 0.8925], ["Al", 0.5586, 0.5583, 0.8321], ["Si", 0.6528, 0.4976, 0.6639], ["O", 0.6321, 0.8045, 0.9605], ["O", 0.0187, 0.0155, 0.6544], ["O", 0.1822, 0.3472, 0.6524], ["O", 0.3258, 0.2277, 0.952], ["O", 0.1327, 0.6843, 0.7766], ["O", 0.0555, 0.047, 0.9598], ["O", 0.652, 0.4948, 0.6989], ["O", 0.0349, 0.2047, 0.8571], ["Al", 0.3865, 0.8035, 0.6755], ["O", 0.7241, 0.1301, 0.7107], ["Si", 0.3782, 0.5909, 0.8797], ["O", 0.1141, 0.4487, 0.803], ["O", 0.9172, 0.5225, 0.8153], ["O", 0.6761, 0.7325, 0.7018], ["Si", 0.6725, 0.8575, 0.6855], ["O", 0.1049, 0.8192, 0.8144], ["Si", 0.4003, 0.0798, 0.6719], ["O", 0.5346, 0.8573, 0.6963], ["O", 0.693, 0.532, 0.8502], ["O", 0.3759, 0.1731, 0.649], ["O", 0.3622, 0.655, 0.6534], ["O", 0.3361, 0.7483, 0.8067], ["O", 0.88, 0.5936, 0.7565], ["Si", 0.0195, 0.3059, 0.664], ["O", 0.4895, 0.2412, 0.8542], ["Si", 0.676, 0.0305, 0.8867], ["Al", 0.4763, 0.6453, 0.9461], ["Al", 0.6031, 0.3808, 0.8745], ["O", 0.8989, 0.1293, 0.7495], ["O", 0.7826, 0.8752, 0.7668], ["O", 0.4296, 0.6595, 0.9119], ["O", 0.8435, 0.7202, 0.7985], ["Si", 0.4038, 0.2424, 0.8254], ["O", 0.9856, 0.3457, 0.8964], ["O", 0.5353, 0.3829, 0.9096], ["Si", 0.6623, 0.9585, 0.9461], ["Si", 0.7165, 0.7182, 0.7813], ["O", 0.0111, 0.6455, 0.8696], ["O", 0.067, 0.0534, 0.7669], ["O", 0.6412, 0.6091, 0.753], ["O", 0.8872, 0.1858, 0.6481], ["Si", 0.8372, 0.3387, 0.9002], ["O", 0.3234, 0.6858, 0.8639], ["O", 0.8053, 0.6128, 0.9612], ["O", 0.5089, 0.9515, 0.9525], ["O", 0.4924, 0.4986, 0.9586], ["Si", 0.1571, 0.1967, 0.945], ["Si", 0.4126, 0.1102, 0.7687], ["Al", 0.967, 0.6737, 0.7892], ["Si", 0.87, 0.4559, 0.7443], ["O", 0.6626, 0.3687, 0.6508], ["O", 0.782, 0.092, 0.9622], ["O", 0.2634, 0.9822, 0.6897], ["O", 0.9807, 0.8299, 0.6963], ["O", 0.311, 0.9121, 0.8469], ["O", 0.2546, 0.8094, 0.9026], ["O", 0.8399, 0.9865, 0.6976], ["Si", 0.2949, 0.4691, 0.7309], ["O", 0.2435, 0.1175, 0.8284], ["O", 0.9853, 0.4913, 0.7195], ["O", 0.7, 0.9448, 0.9128], ["O", 0.2467, 0.4333, 0.8818], ["O", 0.5328, 0.1072, 0.749], ["O", 0.0242, 0.569, 0.9642], ["Si", 0.8679, 0.1349, 0.7158], ["O", 0.8707, 0.271, 0.8257], ["O", 0.4332, 0.9609, 0.6534], ["O", 0.0992, 0.9098, 0.8775], ["O", 0.5274, 0.171, 0.6934], ["Al", 0.3264, 0.8109, 0.9412], ["O", 0.4949, 0.4893, 0.6531], ["Si", 0.9518, 0.4001, 0.8032], ["O", 0.8888, 0.3655, 0.7706], ["Al", 0.1066, 0.5498, 0.6937], ["O", 0.7643, 0.0456, 0.8577], ["O", 0.3432, 0.6747, 0.9613], ["O", 0.2172, 0.7298, 0.692], ["Al", 0.8593, 0.5433, 0.85], ["O", 0.3199, 0.1463, 0.7461], ["O", 0.2345, 0.8636, 0.9618], ["Al", 0.2365, 0.5991, 0.7857], ["Si", 0.1774, 0.1485, 0.7418], ["O", 0.7152, 0.1769, 0.9027], ["O", 0.5085, 0.6003, 0.8641], ["O", 0.2177, 0.3121, 0.7424], ["Al", 0.3484, 0.4971, 0.6705], ["O", 0.5851, 0.3088, 0.9621], ["O", 0.7748, 0.6415, 0.6508], ["O", 0.4384, 0.5064, 0.7116], ["O", 0.9975, 0.7189, 0.9224], ["Al", 0.1765, 0.9536, 0.8427], ["Si", 0.3554, 0.84, 0.871], ["Si", 0.6117, 0.5884, 0.7192], ["O", 0.6834, 0.8616, 0.6511], ["Al", 0.1227, 0.8203, 0.6822], ["O", 0.7773, 0.3898, 0.873], ["Si", 0.8966, 0.1466, 0.8368], ["Si", 0.9936, 0.9758, 0.6882], ["O", 0.5112, 0.9459, 0.8815], ["Si", 0.4928, 0.3547, 0.9431], ["O", 0.0317, 0.4619, 0.6586], ["O", 0.4731, 0.216, 0.7955], ["O", 0.9948, 0.2613, 0.698], ["O", 0.2295, 0.4919, 0.6997], ["O", 0.1578, 0.3267, 0.9612]]}, "definitions": "The barrier for holes is the channel's valence edge less the insulator's, and that for electrons is the insulator's conduction edge less the channel's. By our own rule, the glass's valence edge passes over one filled level for every 20 anions, which in oxides usually puts it 0.2 to 0.7 eV under the highest, and with nitrogen can put it further. Its conduction edge passes over up to as many empty levels that are spread over fewer than ten atoms.", "notes_on_the_results": {"known_limit": "Against 12 measured cases on GaN and SiC, ten of this method's conduction edges were within about 0.8 eV, as often high as low. MgO's was about 3 eV too low, and that of an oxide of Al and Ti 1.5 eV too high. So a change in the barrier for electrons between insulators was no better than predicting none. "}, "run_times": ["r²SCAN and HSE06 on the channel's crystal (4 atoms): 11 s on 16 vCPUs (Intel Xeon).", "melt, quench and vibrations of the glass with PET-MAD, 6 runs (114 atoms): 998 to 3,211 s each on 4 vCPUs (AMD EPYC, Intel Xeon).", "r²SCAN relaxation of the glass in the DFT code, 6 runs (114 atoms): 89 to 119 s each on 16 vCPUs (AMD EPYC).", "levels of the glass in the DFT code, once with HSE06 and twice with dielectric-dependent PBE0, 6 runs (114 atoms): 182 to 553 s each on 16 vCPUs (AMD EPYC).", "melt and quench of the insulator on the channel with PET-MAD, 10 runs (291 atoms): 747 to 2,075 s each on 16 vCPUs (AMD EPYC, Intel Xeon).", "r²SCAN relaxation of the stack in the DFT code, 10 runs (381 atoms): 231 to 730 s each on 16 vCPUs (AMD EPYC)."]}